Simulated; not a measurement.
{"formula": "AgCO2", "space_group": "P2_1/c", "property": "band gap under pressure", "method": {"name": "r²SCAN, from cells of slightly less and more volume with the shape and atoms relaxed, at 0 K", "program": "dft", "known_error": "In our tests of r²SCAN on nine mostly stiff crystals without moments, the gap's dE/d ln V was on average 1.0 eV from the measured one and its dE/dP 7 meV per GPa, though a soft crystal's error per GPa can be many times that."}, "notes": ["The remaining notes are on the crystal's structure and ground state.", "r²SCAN puts Cu's and Ag's filled d levels too high, so such a compound's gap is typically 0.8 to 1.5 eV too narrow, and can close."], "caution": "Some of these results are doubtful; see the notes after them.", "structure": {"cell": {"a": 3.348, "b": 6.308, "c": 9.456, "beta": 103.18}, "sites": [["Ag", "4e", 0.1341, 0.0047, 0.1529], ["C", "4e", 0.4024, 0.6114, 0.0027], ["O", "4e", 0.1561, 0.6724, 0.8891], ["O", "4e", 0.497, 0.2119, 0.3801]], "relaxed_in": "r²SCAN", "starting_structure": "a measured one from the Crystallography Open Database"}, "values": {"gap_slope_with_pressure_meV_per_GPa": -23.3, "gap_slope_with_log_volume_eV": 0.74, "least_direct_gap_slope_with_log_volume_eV": 0.58, "hydrostatic_bulk_modulus_GPa": 31.8}, "ground_state": {"method": "r²SCAN", "program": "dft", "energy_above_hull_meV_per_atom": 186, "band_gap_eV": 2.75, "magnetic_order": "none"}, "notes_on_the_results": {"notes": ["With 2% less and more volume (steps of 0.02 in ln V), and the shape and atoms relaxed, the pressure changes by +0.71 and −0.56 GPa, which is a bulk modulus of 31.8 GPa. Each 1% of volume changes a by 1.07%, b by −0.29% and c by 0.37%, and the angles too.", "The r²SCAN gap changes by −13 meV when squeezed and by +17 meV when stretched, so dE/d ln V is 0.74 eV and dE/dP is −23.3 meV per GPa.", "The least direct gap changes by −10 meV when squeezed and by +13 meV when stretched, so its dE/d ln V is 0.58 eV and its dE/dP is −18.3 meV per GPa.", "A slope of under 1 eV in the volume is within the method's error, so even its sign is unsure."]}, "run_times": {"this_property": ["r²SCAN relaxation in a fixed cell, 7 runs (16 atoms, 192 k-points): from 13 s (2 steps) to 21 s (6 steps) on 16 vCPUs (AMD EPYC), summing to 2.1 min.", "r²SCAN single point with band energies, 3 runs (16 atoms, 48 k-points): from 6 s (bands at 65 k-points) to 10 s (bands at 57 k-points) on 16 vCPUs (AMD EPYC), summing to 23 s.", "Together these used 40 vCPU-minutes."]}}